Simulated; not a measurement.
{"formula": "K3La2SmTe6", "space_group": "C2/m", "property": "relaxed structure and formation energy", "method": {"name": "r²SCAN+rVV10", "program": "our DFT code"}, "notes": ["A learned potential took the relaxation's first steps, and DFT finished it. No distortion of lower symmetry was looked for, except any that an order of spins or orbitals brings, so the crystal may be unstable against one.", "The values with spin–orbit coupling rest on a further run, with no atom moved. All the others leave it out. In our tests on six compounds, our DFT code and VASP differed by 0.01 eV per atom on average in the coupling's effect on the formation energy.", "The hull is built from a list of measured and predicted phases of these elements, in the same method. Most of those were relaxed by a learned potential and then loosely by DFT, which in a few left the potential's cell as it was.", "A label such as K1 counts that element's sites, in the structure's order.", "The formation energy is relative to bcc K, double hcp La, rhombohedral Sm and trigonal Te.", "Our list of phases has no other structure of this formula, so none was compared.", "Sm is calculated as trivalent, with its 4f electrons held in the core, so their moment and levels are left out. Its PAW file is pslibrary's, regenerated with an added f projector that was set by agreement with VASP.", "Holding 4f in the core leaves false steps in formation energy from one lanthanide to the next. The energy above the hull mostly cancels these steps. A frozen 4f shell overstates the lanthanides' contraction. In our r²SCAN tests against measured cells, insulators' volumes were typically 2% too large with Pr or Nd and 1 to 2% too small with Dy to Tm, against 0.5% too large with Y, La or Lu. Sm's empty 4f level may really lie below the conduction band, and narrow the gap.", "The gap in r²SCAN+rVV10 is typically 20 to 30% too narrow, by our tests.", "With spin–orbit coupling a gap in r²SCAN+rVV10 is usually too narrow, so it needn't be nearer the real one than the gap without.", "Its values with spin–orbit coupling are our DFT code's without it, plus the changes that VASP finds in r²SCAN, since our DFT code can't add it with our PAW files that hold 4f electrons in the core."], "values": {"formation_energy_eV_per_atom": -1.719, "energy_above_hull_meV_per_atom": 2, "band_gap_eV": 1.79, "gap_is_direct": false, "least_direct_gap_eV": 2.17, "density_g_per_cm3": 4.83, "volume_Å3_per_atom": 37.59, "magnetic_order_without_4f_moments": "none", "formation_energy_with_spin_orbit_eV_per_atom": -1.706, "band_gap_with_spin_orbit_eV": 1.53, "least_direct_gap_with_spin_orbit_eV": 2.05, "dimensions_of_bonding": 3, "is_polar": false, "nearest_neighbours_Å": {"Sm–Te": 3.16, "La–Te": 3.23, "K–Te": 3.49}, "neighbours": {"K1": "6 Te (4 at 3.49 and 2 at 3.55 Å) [KTe₆ octahedron, angles 81 to 99°]", "K2": "6 Te (2 at 3.49, 2 at 3.50 and 2 at 3.54 Å) [KTe₆ octahedron, angles 81 to 98°]", "La": "6 Te at 3.23 Å [LaTe₆ octahedron, angles 86 to 93°]", "Sm": "6 Te at 3.16 Å [SmTe₆ octahedron]", "Te1": "1 Sm at 3.16 Å, 2 La at 3.23 Å and 3 K (2 at 3.50 and 1 at 3.55 Å)", "Te2": "1 Sm at 3.16 Å, 2 La at 3.23 Å and 3 K (2 at 3.49 and 1 at 3.54 Å)"}, "lowest_mixture_of_other_formulas": [{"formula": "KLaTe2", "space_group": "R-3m", "share_of_atoms": 0.667, "formation_energy_eV_per_atom": -1.745, "structure_is_from": "the Materials Project"}, {"formula": "KSmTe2", "space_group": "R-3m", "share_of_atoms": 0.333, "formation_energy_eV_per_atom": -1.673, "structure_is_from": "the Materials Project"}], "energy_above_that_mixture_meV_per_atom": 2}, "structure": {"cell": {"a": 8.025, "b": 13.901, "c": 8.519, "beta": 108.31}, "sites": [["K", "2a", 0, 0, 0], ["K", "4g", 0, 0.3315, 0], ["La", "4h", 0, 0.1664, 0.5], ["Sm", "2d", 0, 0.5, 0.5], ["Te", "4i", 0.2469, 0, 0.7193], ["Te", "8j", 0.2361, 0.3368, 0.7188]], "relaxed_in": "r²SCAN+rVV10", "before_relaxation": {"source": "a calculated one from the Alexandria database", "space_group": "C2/m", "cell": {"a": 8.083, "b": 14.003, "c": 8.664, "beta": 108.12}, "sites": [["K", "2a", 0, 0, 0], ["K", "4g", 0, 0.3321, 0], ["La", "4h", 0, 0.1665, 0.5], ["Sm", "2d", 0, 0.5, 0.5], ["Te", "4i", 0.2448, 0, 0.715], ["Te", "8j", 0.2351, 0.3364, 0.7148]]}}, "notes_on_the_results": {"notes": ["Through its 6 Te, La shares edges with 3 La and 3 Sm. Through its 6 Te, Sm shares edges with 6 La. That count leaves out K.", "No moments survive from a start with parallel spins.", "The band gap is indirect, from Γ to the zone-boundary point k = (0, 1, 0). The least direct gap lies at a point near k = (0, 0.87, 0). Here k is in the reciprocal axes of the conventional cell.", "In VASP's r²SCAN, the gap with spin–orbit coupling is 1.57 eV, against 1.82 eV without it. Its band edges weren't searched for again with spin–orbit coupling, so its gap with that may be too wide."], "on_the_method": {"known_error": "On compounds with a large volume per atom in our tests, it missed measured formation enthalpies by 0.06 eV per atom and volumes by 1.7% on average. Its competing phases and elements may have used any of our builds. Put on one zero, their energies agreed within 0.13 meV per atom in nine of ten, but about one magnetic run in fifty ended in another state."}}, "run_times": {"relaxation_and_ground_state": ["The learned potential PET-OMat, first guess at the structure, which DFT may not use (12 atoms): 7 s on 4 vCPUs (Intel Xeon).", "Our DFT code, r²SCAN+rVV10 single point (12 atoms, 3×3×3 k-mesh, spin-polarised): 70 s on 4 vCPUs (Intel Xeon).", "Our DFT code, r²SCAN+rVV10 relaxation, 2 runs (12 atoms): 17 s (3×3×3 k-mesh, 6 steps) and 19 s (100 k-points, 2 steps) on 16 vCPUs (Intel Xeon).", "Our DFT code, r²SCAN+rVV10 single point with band energies, 3 runs (12 atoms, 3×3×3 k-mesh): from 9 s (bands at 72 k-points) to 18 s (bands at 75 k-points) on 16 vCPUs, summing to 40 s."]}}